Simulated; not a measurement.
{"fragment": "RuH2(PF3)4", "formula": "RuP4H2F12", "face": "Ru(0001)", "about": "Part of a network of reactions for the thermal atomic layer deposition of Ru on itself. The slab was cut from the crystal at rev-vdW-DF2's lattice (a = 2.711, c = 4.276 Å), and is 6.4 Å thick, with its lowest 50% of atoms held. In rev-vdW-DF2's tests of this slab with Cl, CO and an adatom, a finer k-mesh than the energies' moved an energy of adsorption by up to 0.01 eV (0.5%), a wider cell (where the site was the same) by 0.01 eV (0.6%), and more held layers by 0.07 eV (3.3%), where the percentages are of those energies' mean size.", "method": "Plane-wave PAW DFT. rev-vdW-DF2 made the structures and vibrations, from starts that learned potentials proposed, and r²SCAN+rVV10, optB88-vdW and RPBE are single points on those structures. optB88-vdW is close kin to rev-vdW-DF2, so their agreement shows little, and RPBE has no dispersion, so it binds large fragments too weakly. A star marks what is adsorbed. Each fragment is alone in its cell on a clean face, where a film that grows is crowded and rough. Energies are electronic, with no zero-point energy unless they say so. The slab is Ru100, with its lowest 50 atoms held, in a cell of 1.59 nm² by 27.5 Å, with a dipole correction. Its k-mesh is 2×2 shifted for structures and 3×3 shifted for energies, which are extrapolated from a Gaussian smearing of 0.2 eV. Each energy had a search for lower electronic states. rev-vdW-DF2's also tested for a magnet, and the other methods have spin only where it found one. Free molecules and solids were relaxed in rev-vdW-DF2 too, in cells and meshes of their own, and each method has one cutoff for them and the slab. Atoms count as bonded within 1.22 times the sum of their covalent radii plus 0.1 Å, and hollows of different stacking aren't told apart. Wavenumbers are with the slab held still, so by the reduced mass the stretch of a bond to one of its atoms is too low, by up to about half where that atom is much the lighter.", "search": "The learned potential PET-MAD relaxed 112 starts, which were made by bringing the free molecule down onto the face, and as that could put its centre on the slab, 72 more that were docked. It then tried 96 changes to the lowest. Another learned potential relaxed 144 more starts. DFT relaxed 4 of the proposed structures. Its metal stayed off the slab. ", "known_errors": ["Against 9 binding energies of H, O and small molecules on Ru, Rh and Ir, derived from measurements, the mean absolute error was 0.33 eV (29% of the mean size) in rev-vdW-DF2, 0.49 (43%) in r²SCAN+rVV10, 0.33 (29%) in optB88-vdW and 0.29 (25%) in RPBE. In rev-vdW-DF2, all of them were too strong. RPBE's error is mostly that of NH₃ and two alkanes, which it binds too weakly or not at all. In rev-vdW-DF2, 7 differences between them of over 0.2 eV (0.61 on average) were 25% off, and 100% had the right sign. So rev-vdW-DF2 missed our pass mark (0.2 eV and 25%, with differences under 50% off and 85% right in sign). Trends between faces are barely tested. No measured case had a halogen, a precursor or a large ligand, or was on Mo or a compound.", "In all 26 whole reactions that were checked against tabulated enthalpies (of metal halides, carbonyls and RuO₄), all four methods put the way from the gaseous precursor to the film too far uphill, by a mean 1.6 to 1.9 eV a molecule (47% to 57% of the mean size). Their spread doesn't show this error, and how it's shared among the steps is unknown.", "A random 75 early fragments were searched again, about three times as hard and from another seed. In rev-vdW-DF2 that found a state over 0.1 eV lower (3% of a mean formation energy) in 6 of them, by at most 0.8 eV. The larger ones among them had had about 50 to 65 starts on PET-MAD, where later ones have 112."], "first_starts_that_became_something_else_on_PET-MAD": {"RuH(PF3)3* + PF3* + H*": 11, "RuH(PF3)4* + H*": 5, "Ru(PF3)3* + PF3* + 2 H*": 1}, "adsorption_energy_eV": {"reaction": "RuH2(PF3)4(g) → RuH2(PF3)4*", "rev-vdW-DF2": -0.66, "r²SCAN+rVV10": -1.07, "optB88-vdW": -0.89, "RPBE": 0.8, "range": "1.87 eV, 219% of their mean size (0.41 eV without RPBE)", "signs": "differ, but only by RPBE's"}, "formation_energy_eV": {"reaction": "Ru(solid) + 12 HF(g) + 4 PH3(g) → RuH2(PF3)4* + 11 H2(g)", "rev-vdW-DF2": -8.39, "r²SCAN+rVV10": -9.84, "optB88-vdW": -9.15, "RPBE": -4.92, "range": "4.92 eV, 61% of their mean size (1.45 eV without RPBE)", "signs": "agree"}, "desorption": {"about": "Whole, by detailed balance with an ideal gas, assuming that every collision sticks with no barrier, on 15 sites a nm². It may react sooner. The adsorbate's atoms vibrate harmonically on a rigid slab, with imaginary modes and those under 50 cm⁻¹ raised to that, which understates the entropy of what is loosely bound.", "°C": [200, 300, 400], "rev-vdW-DF2_zero_point_change_on_adsorbing_eV": -0.04, "free_energy_of_adsorption_at_10_Pa_eV": {"rev-vdW-DF2": [0.73, 1.01, 1.29], "r²SCAN+rVV10": [0.32, 0.6, 0.88], "optB88-vdW": [0.5, 0.78, 1.06]}, "log10_rate_constant_per_s": {"rev-vdW-DF2": [11.3, 12.4, 13.1], "r²SCAN+rVV10": [7.0, 8.8, 10.1], "optB88-vdW": [8.9, 10.4, 11.4], "range": [4.3, 3.6, 3.0]}, "unbound_at_this_structure_or_too_weakly_bound_for_a_rate_in": ["RPBE"]}, "in_rev-vdW-DF2": {"bonded": "H to 1 Ru", "bonds_to_the_slab_Å": {"H18–Ru(s)": [1.96]}, "own_bonds_Å": {"Ru1–P3": 2.24, "F2–P3": 1.57, "P3–F4": 1.57, "P3–F5": 1.57, "Ru1–P7": 2.25, "F6–P7": 1.57, "P7–F8": 1.57, "P7–F9": 1.57, "Ru1–P11": 2.25, "F10–P11": 1.57, "P11–F12": 1.57, "P11–F13": 1.57, "Ru1–P15": 2.29, "F14–P15": 1.57, "P15–F16": 1.57, "P15–F17": 1.58, "Ru1–H18": 1.77, "Ru1–H19": 1.65}, "bader_charge_e": -0.1, "bader_charges_e": {"Ru1": 0.19, "F2": -0.78, "P3": 2.44, "F4": -0.79, "F5": -0.79, "F6": -0.8, "P7": 2.44, "F8": -0.82, "F9": -0.79, "F10": -0.82, "P11": 2.43, "F12": -0.81, "F13": -0.79, "F14": -0.81, "P15": 2.38, "F16": -0.81, "F17": -0.79}, "work_function_eV": {"clean": 5.29, "with_it": 4.7}, "d_band_centre_of_the_bonded_atoms_when_clean_eV": -1.46, "largest_move_of_a_slab_atom_Å": 0.12, "wavenumbers_cm-1": "12 16 19 30 30 38 41 43 45 50 61 66 77 83 107 164 168 175 199 202 204 209 210 212 272 280 289 328 331 353 356 361 365 370 378 465 474 474 484 500 506 681 686 803 809 811 824 825 838 848 856 858 863 865 880 1362 1914", "structure_Å": "Ru1 0.00 0.00 3.84; F2 0.68 1.13 6.87; P3 0.10 -0.10 6.07; F4 0.94 -1.24 6.75; F5 -1.24 -0.28 6.89; F6 -3.04 -1.38 3.41; P7 -1.54 -1.64 3.77; F8 -1.26 -2.87 2.84; F9 -1.76 -2.45 5.10; F10 3.13 0.28 2.86; P11 2.01 0.99 3.70; F12 2.19 2.47 3.19; F13 2.83 1.12 5.04; F14 -2.85 1.72 3.33; P15 -1.37 1.83 3.86; F16 -0.94 3.16 3.14; F17 -1.70 2.46 5.27; H18 0.02 -0.07 2.07; H19 0.97 -1.32 3.71; Ru(s) 0.14 0.11 0.12"}, "doubts": ["Some of these results are doubtful; see the notes after them."], "notes_on_the_results": {"doubts": ["In DFT 3 of its 4 starts didn't stay whole, and the lowest of those became RuH(PF3)3* + PF3* + H*, so this minimum may be a high and short-lived one, whose energy is no guide to how strongly the face binds it."]}, "run_times": ["a search for a fragment's poses with the learned potential PET-MAD (119 atoms): 2,589 s on 16 vCPUs (AMD EPYC).", "relaxations with a learned potential, and not DFT (119 atoms): 39 s on one shared H100.", "rev-vdW-DF2 relaxation of a slab, 6 runs (100 to 119 atoms): 82 to 2,101 s each on 16 vCPUs (AMD EPYC, Intel Xeon).", "rev-vdW-DF2 single point on a slab, with a search for lower electronic states, 3 runs (100 to 119 atoms): 43 to 1,258 s each on 16 vCPUs (AMD EPYC).", "r²SCAN+rVV10 single point on a slab, with a search for lower electronic states, 2 runs (100 to 119 atoms): 330 to 572 s each on 16 vCPUs (AMD EPYC).", "optB88-vdW single point on a slab, with a search for lower electronic states, 2 runs (100 to 119 atoms): 94 to 202 s each on 16 vCPUs (AMD EPYC).", "RPBE single point on a slab, with a search for lower electronic states, 2 runs (100 to 119 atoms): 73 to 213 s each on 16 vCPUs (AMD EPYC).", "rev-vdW-DF2 force constants of an adsorbate by finite differences in the DFT code, 4 runs (119 atoms): 871 to 2,018 s each on 16 vCPUs (AMD EPYC)."]}